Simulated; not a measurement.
{"formula": "Y3Pd2Ag2", "space_group": "Cmmm", "property": "electric field gradients and quadrupole couplings", "method": {"name": "r²SCAN", "program": "our DFT code", "known_error": "In our tests on 74 crystals, 83 quadrupole couplings of various elements lay typically 10% from the measured ones, and within 25% four times in five, though small ones can be far off."}, "notes": ["The gradients are for atoms at rest. Vzz is the tensor's principal value of largest size. A coupling is the size of eQVzz/h, for the isotope's tabulated quadrupole moment Q (Stone, IAEA, INDC(NDS)-0833, 2021). A site's number counts its element's sites in the structure's order.", "The gradient at Pd is what is left of large parts that cancel. In our repeats of gradients over 0.3 × 10²¹ V/m² that passed our other checks, our DFT code's and VASP's sizes differed by over a quarter at 3 of 36 sites of Pd and 12 of 55 of Pt."], "caution": "Some of these results are doubtful; see the notes after them.", "values": {"sites": {"Y1": {"Vzz_1e21_V_per_m2": 4.51, "asymmetry": 0.25}, "Y2": {"Vzz_1e21_V_per_m2": 4.08, "asymmetry": 0.14}, "Pd": {"Vzz_1e21_V_per_m2": -12.5, "asymmetry": 0.99, "isotope": "105Pd", "quadrupole_coupling_size_MHz": 200, "highest_NQR_line_MHz": 53.0}, "Ag": {"Vzz_1e21_V_per_m2": -7.42, "asymmetry": 0.26}}}, "structure": {"cell": {"a": 3.969, "b": 21.418, "c": 3.669}, "sites": [["Y", "2a", 0, 0, 0], ["Y", "4i", 0, 0.1667, 0], ["Pd", "4j", 0, 0.2928, 0.5], ["Ag", "4j", 0, 0.4256, 0.5]], "relaxed_in": "r²SCAN", "starting_structure": "a calculated one from the Alexandria database"}, "ground_state": {"method": "r²SCAN", "program": "our DFT code", "energy_above_hull_meV_per_atom": 88, "magnetic_order": "none"}, "notes_on_the_results": {"notes": ["By Löwdin's projections, Pd's d orbitals hold 9.36 electrons, and dxy + dx²−y² − (dxz + dyz)/2 − dz² is −0.03, with z along the axis of Vzz. These counts move charge from anions to cations, so they compare only between sites with like neighbours, and to about 0.03 electron. A positive imbalance makes Vzz more positive, but uneven p orbitals, which aren't counted, often outweigh it.", "At Y1, Y2 and Ag, a coarser mesh of k-points may change the gradient by up to a quarter, or by 0.04 × 10²¹ V/m² where it is small.", "Where the asymmetry is near 1, Vzz's sign and axis say little."]}, "run_times": {"this_property": ["Our DFT code, r²SCAN single point with electric field gradients, 2 runs (7 atoms): 15 s (1,152 k-points) and 20 s (2,700 k-points) on 16 vCPUs (Intel Xeon).", "Our DFT code, r²SCAN single point (7 atoms, 640 k-points): 42 s on 4 vCPUs (Intel Xeon).", "Together these used 12 vCPU-minutes."]}}